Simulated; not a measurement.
{"formula": "Ca8AgN4", "space_group": "I4/m", "property": "magnetic ground state among collinear orders", "method": {"name": "r²SCAN", "program": "dft", "known_error": "On metals with no moment on V to Ni or in an f shell in our tests, it told rightly whether a magnet has a net moment or is an antiferromagnet in 4 of 7, gave moments to 7 of 18 that have no magnetic order, and made weak magnets' moments several times too large. Its competing phases and elements may have used any of our builds. Put on one zero, their energies agreed within 0.13 meV per atom in nine of ten, but about one magnetic run in fifty ended in another state."}, "notes": ["The moments are spins alone, and a site's is that within a sphere whose radius is about 0.4 of its atom's shortest bond.", "The polarisation is averaged over about 0.1 eV."], "caution": "Some of these results are doubtful; see the notes after them.", "values": {"magnetic_order": "ferromagnetic", "kind_of_order_is_decided_in_this_method": false, "net_moment_μB_per_formula_unit": 0.81, "magnetisation_T": 0.034, "site_moments_μB": {"N": 0.03}, "spin_polarisation_at_fermi_level_percent": 23, "list_of_orders": [{"order": "parallel spins", "energy_meV_per_magnetic_atom": 0}, {"order": "no moments", "energy_meV_per_magnetic_atom": 12.5}]}, "structure": {"cell": {"a": 12.467, "c": 3.593}, "sites": [["Ag", "2a", 0, 0, 0], ["Ca", "8h", 0.0429, 0.3357, 0], ["Ca", "8h", 0.3046, 0.3476, 0], ["N", "8h", 0.1542, 0.6691, 0]], "relaxed_in": "r²SCAN", "starting_structure": "a calculated one from the Alexandria database"}, "ground_state": {"method": "r²SCAN", "program": "dft", "energy_above_hull_meV_per_atom": 71}, "notes_on_the_results": {"notes": ["By their coarse meshes of k-points, the list's energies can be several meV off.", "The magnetic order is undecided, since no order with opposed spins was tried. The values are for parallel spins. DFT often gives a metal weak moments that the real one lacks, so this one's may not be real.", "This is the lowest state found from two collinear starts. The list's distances and energies, per magnetic atom, are from rougher runs with fewer k-points, on the structure relaxed from parallel spins. With the two compared states relaxed and with the full k-points, the best other state lies 12.2 meV per magnetic atom higher. Most of the moment lies outside the spheres of the atoms that count as magnetic, so these energies aren't couplings between those atoms' spins. The atoms that count as magnetic here are half of the Ca and all of the N."]}}